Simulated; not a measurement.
{"series": "Ions by the loss of iPrCp from La(iPrCp)ₙ, in the gas", "what_changes": "the number of iPrCp ligands, n", "about": "These values are gathered from the members' own records, and the series may have further members that aren't given here. A pair of members is compared in the methods that have both. The methods disagree on it if two put it in opposite orders, each by more than any stated margin, and it's otherwise too close to tell if one is within that margin. Signs are counted likewise. A percentage is null where the mean size is within the margin. Agreement between methods doesn't show that they're right.", "quantities": [{"quantity": "the threshold at 0 K of dissociative attachment, with the electron on what is lost, in eV", "methods_and_checks": ["A threshold is the least energy that an electron has to bring for the parts at rest, with no barrier or resonance calculated, and a negative one means that the step gives out energy. Single points in PySCF, in a triple-zeta basis with diffuse functions (quadruple zeta for CCSD(T)), on ωB97X-D3(BJ) structures, with a shared spin–orbit shift and, unless the value is vertical, zero-point energy. A member may never have been made. Each ion has the lowest form that any start reached. Other isomers weren't searched for, and may lie lower. Thresholds of attachment aren't checked against measurements."], "members": [{"member": "e⁻ + La(iPrCp) → La + iPrCp⁻", "note": "The methods disagree on the spin of La(iPrCp): the triplet is lower in PBE0-D3(BJ) and r²SCAN-D4, by up to 0.03 eV. The relaxed La(iPrCp) is taken as the singlet in every method. In ωB97M-V, La(iPrCp) is a mixture of spins (⟨S²⟩ is 0.43, against 0.00 for a pure singlet), and no energy is corrected for that. Its own record has more doubts.", "ωB97M-V": 2.32, "PBE0-D3(BJ)": 2.38, "r²SCAN-D4": 2.28, "B2GP-PLYP-D3(BJ)": 2.48, "CCSD(T)": 2.3}, {"member": "e⁻ + La(iPrCp)2 → La(iPrCp) + iPrCp⁻", "note": "The methods disagree on the spin of La(iPrCp): the triplet is lower in PBE0-D3(BJ) and r²SCAN-D4, by up to 0.03 eV. The relaxed La(iPrCp) is taken as the singlet in every method. In ωB97M-V, La(iPrCp) is a mixture of spins (⟨S²⟩ is 0.43, against 0.00 for a pure singlet), and no energy is corrected for that.", "ωB97M-V": 2.57, "PBE0-D3(BJ)": 2.52, "r²SCAN-D4": 2.4, "B2GP-PLYP-D3(BJ)": 2.7}, {"member": "e⁻ + La(iPrCp)3 → La(iPrCp)2 + iPrCp⁻", "note": "La(iPrCp)3 has 1 further La–C contact at a bonding distance (3.19 Å).", "ωB97M-V": 2.78, "PBE0-D3(BJ)": 2.48, "r²SCAN-D4": 2.38, "B2GP-PLYP-D3(BJ)": 2.8}], "agreement": {"margin": 0.05, "all methods": {"on_each_member's_sign": {"agree": 3, "disagree": 0}, "on_each_pair's_order": {"agree": 2, "disagree": 0, "too_close_to_tell": 1}}, "PBE0-D3(BJ) against ωB97M-V": {"on_each_member's_sign": {"agree": 3, "disagree": 0}, "on_each_pair's_order": {"agree": 2, "disagree": 0, "too_close_to_tell": 1}, "mean_difference": -0.0967, "mean_absolute_difference_as_percent_of_the_mean_size": 5.3, "mean_absolute_difference_in_changes_between_members_as_percent_of_their_mean_size": 78.3}, "r²SCAN-D4 against ωB97M-V": {"on_each_member's_sign": {"agree": 3, "disagree": 0}, "on_each_pair's_order": {"agree": 2, "disagree": 0, "too_close_to_tell": 1}, "mean_difference": -0.203, "mean_absolute_difference_as_percent_of_the_mean_size": 8.0, "mean_absolute_difference_in_changes_between_members_as_percent_of_their_mean_size": 78.3}, "B2GP-PLYP-D3(BJ) against ωB97M-V": {"on_each_member's_sign": {"agree": 3, "disagree": 0}, "on_each_pair's_order": {"agree": 3, "disagree": 0}, "mean_difference": 0.103, "mean_absolute_difference_as_percent_of_the_mean_size": 4.0, "mean_absolute_difference_in_changes_between_members_as_percent_of_their_mean_size": 30.4}}}, {"quantity": "the threshold at 0 K of dissociative ionisation, in eV", "methods_and_checks": ["A threshold is the least energy that an electron has to bring for the parts at rest, with no barrier or resonance calculated, and a negative one means that the step gives out energy. Single points in PySCF, in a triple-zeta basis with diffuse functions (quadruple zeta for CCSD(T)), on ωB97X-D3(BJ) structures, with a shared spin–orbit shift and, unless the value is vertical, zero-point energy. A member may never have been made. Each ion has the lowest form that any start reached. Other isomers weren't searched for, and may lie lower. The check that follows covers only the members that are marked as within it. On 16 measured thresholds of dissociative ionisation (of halomethanes, three hydrides and three carbonyls), ωB97M-V is off by a mean of 0.25 eV (2.1%), which passes the limit of 3% that was set beforehand, as do its trends."], "members": [{"member": "e⁻ + La(iPrCp) → La⁺ + iPrCp + 2 e⁻", "note": "The methods disagree on the spin of La(iPrCp): the triplet is lower in PBE0-D3(BJ) and r²SCAN-D4, by up to 0.03 eV. The relaxed La(iPrCp) is taken as the singlet in every method. In ωB97M-V, La(iPrCp) is a mixture of spins (⟨S²⟩ is 0.43, against 0.00 for a pure singlet), and no energy is corrected for that. Its own record has more doubts.", "ωB97M-V": 9.52, "PBE0-D3(BJ)": 9.52, "r²SCAN-D4": 9.43, "B2GP-PLYP-D3(BJ)": 9.83, "CCSD(T)": 9.74}, {"member": "e⁻ + La(iPrCp)2 → La(iPrCp)⁺ (rearranged) + iPrCp + 2 e⁻", "note": "La(iPrCp)⁺ has 1 new La–C contact at a bonding distance (2.94 Å) and 2 new La–H contacts at a bonding distance (2.63, 2.67 Å). So this value isn't comparable with an intact ion's.", "ωB97M-V": 8.83, "PBE0-D3(BJ)": 8.72, "r²SCAN-D4": 8.62, "B2GP-PLYP-D3(BJ)": 9.02}, {"member": "e⁻ + La(iPrCp)3 → La(iPrCp)2⁺ (rearranged) + iPrCp + 2 e⁻", "note": "La(iPrCp)3 has 1 further La–C contact at a bonding distance (3.19 Å). La(iPrCp)2⁺ has 2 new La–C contacts at a bonding distance (3.05 Å) and 2 new La–H contacts at a bonding distance (2.70 Å). So this value isn't comparable with an intact ion's.", "ωB97M-V": 8.52, "PBE0-D3(BJ)": 8.27, "r²SCAN-D4": 8.21, "B2GP-PLYP-D3(BJ)": 8.61}], "agreement": {"margin": 0.05, "all methods": {"on_each_member's_sign": {"agree": 3, "disagree": 0}, "on_each_pair's_order": {"agree": 3, "disagree": 0}}, "PBE0-D3(BJ) against ωB97M-V": {"on_each_member's_sign": {"agree": 3, "disagree": 0}, "on_each_pair's_order": {"agree": 3, "disagree": 0}, "mean_difference": -0.12, "mean_absolute_difference_as_percent_of_the_mean_size": 1.3, "mean_absolute_difference_in_changes_between_members_as_percent_of_their_mean_size": 25.0}, "r²SCAN-D4 against ωB97M-V": {"on_each_member's_sign": {"agree": 3, "disagree": 0}, "on_each_pair's_order": {"agree": 3, "disagree": 0}, "mean_difference": -0.203, "mean_absolute_difference_as_percent_of_the_mean_size": 2.3, "mean_absolute_difference_in_changes_between_members_as_percent_of_their_mean_size": 22.0}, "B2GP-PLYP-D3(BJ) against ωB97M-V": {"on_each_member's_sign": {"agree": 3, "disagree": 0}, "on_each_pair's_order": {"agree": 3, "disagree": 0}, "mean_difference": 0.197, "mean_absolute_difference_as_percent_of_the_mean_size": 2.2, "mean_absolute_difference_in_changes_between_members_as_percent_of_their_mean_size": 22.0}}}, {"quantity": "the threshold at 0 K of dissociative attachment, with the electron on what remains, in eV", "methods_and_checks": ["A threshold is the least energy that an electron has to bring for the parts at rest, with no barrier or resonance calculated, and a negative one means that the step gives out energy. Single points in PySCF, in a triple-zeta basis with diffuse functions (quadruple zeta for CCSD(T)), on ωB97X-D3(BJ) structures, with a shared spin–orbit shift and, unless the value is vertical, zero-point energy. A member may never have been made. Each ion has the lowest form that any start reached. Other isomers weren't searched for, and may lie lower. Thresholds of attachment aren't checked against measurements."], "members": [{"member": "e⁻ + La(iPrCp) → La⁻ + iPrCp", "note": "The methods disagree on the spin of La(iPrCp): the triplet is lower in PBE0-D3(BJ) and r²SCAN-D4, by up to 0.03 eV. The relaxed La(iPrCp) is taken as the singlet in every method. In ωB97M-V, La(iPrCp) is a mixture of spins (⟨S²⟩ is 0.43, against 0.00 for a pure singlet), and no energy is corrected for that. Its own record has more doubts.", "ωB97M-V": 3.81, "PBE0-D3(BJ)": 3.62, "r²SCAN-D4": 3.49, "B2GP-PLYP-D3(BJ)": 3.95, "CCSD(T)": 3.67}, {"member": "e⁻ + La(iPrCp)2 → La(iPrCp)⁻ + iPrCp", "note": "In the reference determinant of B2GP-PLYP-D3(BJ), La(iPrCp)⁻ is a mixture of spins (⟨S²⟩ is 1.13, against 0.75 for a pure doublet), which makes B2GP-PLYP-D3(BJ) less sure.", "ωB97M-V": 3.72, "PBE0-D3(BJ)": 3.57, "r²SCAN-D4": 3.4, "B2GP-PLYP-D3(BJ)": 3.93}, {"member": "e⁻ + La(iPrCp)3 → La(iPrCp)2⁻ + iPrCp", "note": "La(iPrCp)3 has 1 further La–C contact at a bonding distance (3.19 Å). The triplet of La(iPrCp)2⁻ lies too close to its singlet to be sure of its spin. In ωB97M-V, La(iPrCp)2⁻ is a mixture of spins (⟨S²⟩ is 0.59, against 0.00 for a pure singlet), and no energy is corrected for that.", "ωB97M-V": 4.11, "PBE0-D3(BJ)": 3.68, "r²SCAN-D4": 3.49, "B2GP-PLYP-D3(BJ)": 4.15}], "agreement": {"margin": 0.05, "all methods": {"on_each_member's_sign": {"agree": 3, "disagree": 0}, "on_each_pair's_order": {"agree": 1, "disagree": 0, "too_close_to_tell": 2}}, "PBE0-D3(BJ) against ωB97M-V": {"on_each_member's_sign": {"agree": 3, "disagree": 0}, "on_each_pair's_order": {"agree": 2, "disagree": 0, "too_close_to_tell": 1}, "mean_difference": -0.257, "mean_absolute_difference_as_percent_of_the_mean_size": 6.6, "mean_absolute_difference_in_changes_between_members_as_percent_of_their_mean_size": 71.8}, "r²SCAN-D4 against ωB97M-V": {"on_each_member's_sign": {"agree": 3, "disagree": 0}, "on_each_pair's_order": {"agree": 2, "disagree": 0, "too_close_to_tell": 1}, "mean_difference": -0.42, "mean_absolute_difference_as_percent_of_the_mean_size": 10.8, "mean_absolute_difference_in_changes_between_members_as_percent_of_their_mean_size": 76.9}, "B2GP-PLYP-D3(BJ) against ωB97M-V": {"on_each_member's_sign": {"agree": 3, "disagree": 0}, "on_each_pair's_order": {"agree": 2, "disagree": 0, "too_close_to_tell": 1}, "mean_difference": 0.13, "mean_absolute_difference_as_percent_of_the_mean_size": 3.4, "mean_absolute_difference_in_changes_between_members_as_percent_of_their_mean_size": 43.6}}}]}